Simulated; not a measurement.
{"formula": "Ca3AlSn2", "space_group": "Pnma", "property": "electric field gradients and quadrupole couplings", "method": {"name": "r²SCAN", "program": "dft", "known_error": "In our tests on 74 crystals, none a known magnet or with a U, 83 quadrupole couplings lay typically 10% from the measured ones, but small ones can be far off, and in four salts with nearly degenerate d orbitals Fe's Mössbauer splittings were mostly 1.6 to 3 times too large."}, "notes": ["The gradients are for atoms at rest. Vzz is the tensor's principal value of largest size. A coupling is the size of eQVzz/h, for the isotope's tabulated quadrupole moment Q (Stone, IAEA, INDC(NDS)-0833, 2021). A site's number counts its element's sites in the structure's order.", "Spin–orbit coupling is left out, which can move the gradients at and beside Sn. In our tests it moved some heavy elements' by next to nothing, and Bi's in Bi₂Se₃ by over half.", "The gradients are those of the magnetic state, whose order, uneven filling of the orbitals or slight distortion can give a site a gradient or an asymmetry that the structure's symmetry forbids. Where it makes a site's atoms differ, the largest is given. An NQR line leaves out the hyperfine field of that order, which would split it."], "caution": "The crystal's structure or ground state is in some doubt; see the notes after the results.", "structure": {"cell": {"a": 12.437, "b": 4.55, "c": 12.608}, "sites": [["Ca", "4c", 0.0622, 0.25, 0.1153], ["Ca", "4c", 0.205, 0.25, 0.7993], ["Ca", "4c", 0.3718, 0.25, 0.0565], ["Al", "4c", 0.1361, 0.25, 0.3583], ["Sn", "4c", 0.3071, 0.25, 0.4914], ["Sn", "4c", 0.4777, 0.25, 0.8154]], "relaxed_in": "r²SCAN", "starting_structure": "a calculated one from the Alexandria database"}, "values": {"sites": {"Ca1": {"Vzz_1e21_V_per_m2": -0.32, "asymmetry": 0.49, "isotope": "43Ca", "quadrupole_coupling_size_MHz": 0.314, "highest_NQR_line_MHz": 0.066}, "Ca2": {"Vzz_1e21_V_per_m2": 1.2, "asymmetry": 0.72, "isotope": "43Ca", "quadrupole_coupling_size_MHz": 1.19, "highest_NQR_line_MHz": 0.24}, "Ca3": {"Vzz_1e21_V_per_m2": 1.86, "asymmetry": 0.36, "isotope": "43Ca", "quadrupole_coupling_size_MHz": 1.84, "highest_NQR_line_MHz": 0.389}, "Al": {"Vzz_1e21_V_per_m2": 0.68, "asymmetry": 0.46, "Vzz_axis": "at 76° to its shortest bond (to Sn)", "isotope": "27Al", "quadrupole_coupling_size_MHz": 2.39, "highest_NQR_line_MHz": 0.692}, "Sn1": {"Vzz_1e21_V_per_m2": -13.1, "asymmetry": 0.51}, "Sn2": {"Vzz_1e21_V_per_m2": 7.72, "asymmetry": 0.61}}}, "ground_state": {"method": "r²SCAN", "program": "dft", "energy_above_hull_meV_per_atom": 49, "magnetic_order": "ferromagnetic", "kind_of_order_is_decided_in_this_method": false}, "notes_on_the_results": {"notes": ["By Löwdin's projections, Al's p orbital along the axis of Vzz holds 0.90 electrons, and the two across it 0.76 each on average. These counts move charge from anions to cations, so they compare only between sites with like neighbours, and to about 0.03 electron. In our tests an imbalance of under 0.2 electron followed the gradient poorly.", "At Ca1, Ca2, Ca3, Sn1 and Sn2, a coarser mesh of k-points may change the gradient by up to a quarter, or by 0.04 × 10²¹ V/m² where it is small.", "The remaining notes are on the crystal's structure and ground state.", "The magnetic order is undecided, since a rougher run with opposed spins, which are slight within the atomic spheres, ended near or below parallel spins and wasn't followed up. DFT often gives a metal weak moments that the real one lacks, so this one's may not be real."]}, "run_times": {"this_property": ["r²SCAN single point with electric field gradients, 2 runs (24 atoms, spin-polarised): 70 s (126 k-points) and 4.7 min (264 k-points) on 16 vCPUs.", "r²SCAN single point (24 atoms, 126 k-points, spin-polarised): 2.0 min on 16 vCPUs (Intel Xeon).", "Together these used 2.1 vCPU-hours."]}}